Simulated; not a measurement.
{"formula": "NiTeSe", "space_group": "P3m1", "property": "relaxed structure and formation energy", "method": {"name": "r²SCAN+rVV10", "program": "dft", "known_error": "On layered crystals in our tests, it missed measured formation enthalpies by 0.08 eV per atom and volumes by 1.9% on average. Its competing phases and elements may have used one too. Put on one zero, their energies agreed within 0.13 meV per atom in nine of ten, but about one magnetic run in fifty ended in another state."}, "notes": ["A learned potential took the relaxation's first steps, and DFT finished it. No distortion of lower symmetry was looked for, except any that an order of spins or orbitals brings, so the crystal may be unstable against one.", "The values with spin–orbit coupling rest on a further run, with no atom moved. All the others leave it out.", "The hull is built from a list of measured and predicted phases of these elements, in the same method. Most of those were relaxed by a learned potential and then loosely by DFT, which in a few left the potential's cell as it was.", "In our tests the cohesive energies of 22 transition metals missed by 0.4 eV per atom on average, and a compound carries its elements' errors in proportion.", "The states at the Fermi level are averaged over about 0.1 eV.", "The formation energy is relative to ferromagnetic fcc Ni, trigonal Te and trigonal Se.", "Our list of phases has no other structure of this formula, so none was compared.", "The relaxed crystal is itself among the listed phases, one from the Materials Project."], "structure": {"cell": {"a": 3.704, "c": 5.085}, "sites": [["Ni", "1a", 0, 0, 0], ["Te", "1b", "1/3", "2/3", 0.2672], ["Se", "1c", "2/3", "1/3", 0.772]], "relaxed_in": "r²SCAN+rVV10", "before_relaxation": {"source": "a calculated one from the Materials Project", "space_group": "P3m1", "cell": {"a": 3.719, "c": 5.157}, "sites": [["Ni", "1a", 0, 0, 0], ["Te", "1b", "1/3", "2/3", 0.2636], ["Se", "1c", "2/3", "1/3", 0.775]]}}, "values": {"formation_energy_eV_per_atom": -0.289, "energy_above_hull_meV_per_atom": 7, "cohesive_energy_eV_per_atom": 3.66, "band_gap_eV": 0.0, "states_at_fermi_level_per_eV_per_atom": 0.41, "unenhanced_sommerfeld_coefficient_mJ_per_K2_per_mol_of_atoms": 0.97, "density_g_per_cm3": 7.29, "volume_Å3_per_atom": 20.15, "magnetic_order": "none", "formation_energy_with_spin_orbit_eV_per_atom": -0.288, "band_gap_with_spin_orbit_eV": 0.0, "states_at_fermi_level_with_spin_orbit_per_eV_per_atom": 0.42, "dimensions_of_bonding": 2, "is_polar": true, "nearest_neighbours_Å": {"Ni–Se": 2.43, "Ni–Te": 2.53}, "neighbours": {"Ni": "3 Se at 2.43 Å and 3 Te at 2.53 Å [NiSe₃Te₃ octahedron, angles 83 to 99°]", "Te": "3 Ni at 2.53 Å", "Se": "3 Ni at 2.43 Å"}, "shortest_distances_of_other_pairs_Å": {"Ni–Ni": 3.7}, "lowest_mixture_of_other_formulas": [{"formula": "NiSe2", "space_group": "Pa-3", "share_of_atoms": 0.5, "formation_energy_eV_per_atom": -0.346, "structure_is_from": "the Materials Project"}, {"formula": "NiTe2", "space_group": "P-3m1", "share_of_atoms": 0.5, "formation_energy_eV_per_atom": -0.245, "structure_is_from": "the Materials Project"}], "energy_above_that_mixture_meV_per_atom": 7}, "measured": ["Measured on NiTeSe (kitkaite, P-3m1): density 7.19 g/cm³ (from lattice constants, X-ray).", "Measured on NiTeSe (kitkaite, P-3m1): density 7.22 g/cm³ (measured specific gravity).", "Measured on NiTeSe (kitkaite, P-3m1): density 7.22 g/cm³ (natural mineral)."], "notes_on_the_results": {"notes": ["Through its 3 Te and 3 Se, Ni shares edges with 6 Ni.", "The strongest bonds, judged by their lengths, form layers, and the shortest contact between those is Te–Se at 3.34 Å.", "No lower state came from starting with parallel or opposed spins."]}, "run_times": {"relaxation_and_ground_state": ["r²SCAN+rVV10 single point, 8 runs: from 5 s (3 atoms, 864 k-points, light settings) to 17 s (6 atoms, 400 k-points, spin-polarised, light settings) on 4 vCPUs (AMD EPYC), summing to 91 s.", "r²SCAN+rVV10 single point, 2 runs (6 atoms, spin-polarised, light settings): 10 s (432 k-points) and 11 s (350 k-points) on 16 vCPUs (AMD EPYC).", "r²SCAN+rVV10 relaxation (3 atoms, 800 k-points, 6 steps): 18 s on 4 vCPUs (AMD EPYC).", "r²SCAN+rVV10 relaxation (3 atoms, 3,888 k-points, 5 steps): 16 s on 16 vCPUs (AMD EPYC).", "r²SCAN+rVV10 single point with band energies (3 atoms, 864 k-points, bands at 389 k-points): 13 s on 4 vCPUs (AMD EPYC).", "r²SCAN+rVV10 single point with density of states (3 atoms, 2,916 k-points): 29 s on 4 vCPUs (AMD EPYC).", "r²SCAN+rVV10+SOC single point with density of states (3 atoms, 2,916 k-points): 20 s on 16 vCPUs (AMD EPYC).", "Together these used 25 vCPU-minutes."]}}